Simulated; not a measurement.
{"formula": "GeS", "space_group": "Pnma", "property": "relaxed structure and ground state", "method": {"name": "LAK", "program": "VASP 6.6.1", "in_general": "The crystal is relaxed with density functional theory in VASP, a plane-wave PAW code, using LAK, a meta-GGA functional, with spin. DFT starts from a learned potential's guess (PET-MAD or PET-OMat) where that lies near the starting structure, and from the starting structure too where the guess goes far. A few collinear magnetic orders are tried wherever a moment survives, and the relaxation keeps the starting symmetry unless such an order lowers it. All this is at 0 K, for perfectly ordered crystals, without zero-point energy, spin–orbit coupling, a Hubbard U or long-range dispersion forces. VASP gives the energies, forces and stresses, and our own optimiser moves the atoms and the cell, with the stress corrected for the finite cutoff."}, "structure": {"cell": {"a": 11.385, "b": 3.615, "c": 4.783}, "sites": [["Ge", "4c", 0.1339, 0.25, 0.1456], ["S", "4c", 0.3389, 0.25, 0.9804]], "relaxed_in": "LAK", "starting_structure": "a measured one from the Crystallography Open Database", "before_relaxation": {"space_group": "Pnma", "cell": {"a": 10.47, "b": 3.641, "c": 4.297}, "sites": [["Ge", "4c", 0.122, 0.25, 0.127], ["S", "4c", 0.3491, 0.25, 0.9989]]}}, "values": {"volume_Å3_per_atom": 24.61, "density_g_per_cm3": 3.53, "formation_energy_eV_per_atom": -0.251, "band_gap_eV": 1.66, "least_direct_gap_eV": 1.68, "magnetic_order": "none"}, "measured": ["Measured at an unlisted temperature: a = 10.470 Å, b = 3.641 Å and c = 4.297 Å (Bissert and Hesse, Acta Crystallographica B 34, 1322, 1978; COD 2107064). The relaxed volume is 20.2% larger. In the measured cell, the relaxed fractional coordinates put every atom within 0.15 Å of its measured place."], "notes_on_the_results": {"notes": ["Relaxed GeS: space group Pnma, 8 atoms in the primitive cell, 24.61 Å³ per atom, 3.53 g/cm³", "Neighbours: Ge has 3 S (2 at 2.43 and 1 at 2.46 Å) [GeS₃ trigonal pyramid]. S has 3 Ge (2 at 2.43 and 1 at 2.46 Å). The shortest Ge–Ge distance is 3.61 Å.", "The strongest bonds, judged by their lengths, form layers, and the shortest contact between those is Ge–S at 3.80 Å.", "Formation energy: −0.251 eV per atom, from Ge (space group Fd-3m) and orthorhombic S₈ (space group Fddd).", "Magnetism: no moments survive from a start with parallel spins.", "Band gap (LAK): 1.66 eV, indirect, from Γ to a point near k = (0, 0.47, 0.14). The least direct gap is 1.68 eV, at Γ. Here k is in the reciprocal axes of the conventional cell."]}, "run_times": {"this_calculation": ["VASP, LAK single point (8 atoms, 24 k-points, spin-polarised, light settings): 79 s on 4 vCPUs (AMD EPYC).", "The learned potential PET-OMat, finite-difference Hessian to precondition DFT's relaxation, 2 runs (8 atoms): 8 to 14 s each on 4 vCPUs (AMD EPYC).", "VASP, LAK relaxation (8 atoms, 24 k-points, 11 steps): 9.7 min on 4 vCPUs (AMD EPYC).", "VASP, LAK relaxation (8 atoms, 100 k-points, 10 steps): 17 min on 16 vCPUs (AMD EPYC).", "VASP, LAK single point with band energies (8 atoms, 48 k-points, bands at 155 k-points): 8.0 min on 4 vCPUs (AMD EPYC).", "Together these used 5.9 vCPU-hours."]}}